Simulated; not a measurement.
{"formula": "Fe2AlGe", "space_group": "P4/mmm", "property": "magnetic moments under pressure", "method": {"name": "r²SCAN, from cells of slightly less and more volume with the shape and atoms relaxed, at 0 K", "program": "dft", "known_error": "In our tests of r²SCAN on three strongly magnetic metals, the net moment's fall with pressure was within 12% of the measured one in two of them, but three times too small in YFe₂, and in 29 crystals whose d ln m/d ln V was 1 or more, another meta-GGA found no magnetic order in half, and typically differed by a factor of two in the rest."}, "notes": ["The remaining notes are on the crystal's structure and ground state.", "r²SCAN puts the magnetic metals Cr, Fe and Co too low in energy beside many of their compounds, so one that has been made can seem unstable, most of all where that element is among its competing phases.", "r²SCAN can give a metal moments that are too large, or that the real one lacks, and can choose the wrong order."], "caution": "The crystal's structure or ground state is in some doubt; see the notes after the results.", "structure": {"cell": {"a": 4.04, "c": 3.002}, "sites": [["Fe", "2e", 0, 0.5, 0.5], ["Al", "1a", 0, 0, 0], ["Ge", "1c", 0.5, 0.5, 0]], "relaxed_in": "r²SCAN", "starting_structure": "a calculated one from the Alexandria database"}, "values": {"log_moment_slope_with_log_volume": 2.48, "hydrostatic_bulk_modulus_GPa": 109}, "ground_state": {"method": "r²SCAN", "program": "dft", "energy_above_hull_meV_per_atom": 175, "magnetic_order": "antiferromagnetic", "kind_of_order_is_decided_in_this_method": false}, "notes_on_the_results": {"notes": ["With 2% less and more volume (steps of 0.02 in ln V), and the shape and atoms relaxed, in the same magnetic order, the pressure changes by +2.26 and −2.11 GPa, which is a bulk modulus of 109 GPa. Each 1% of volume changes a by 0.23% and c by 0.54%.", "The integral of the spin density's size, which is 1.05 μB per atom, changes by −5.19% when squeezed and by +4.74% when stretched, so d ln m/d ln V is 2.48.", "The remaining notes are on the crystal's structure and ground state.", "The magnetic order is undecided, since a last start reached a state below the one that is given, and no other orders were tried there.", "Relaxed from the opposed order's symmetrised structure and larger moments, the crystal reaches a state with parallel spins that lies 33 meV per Fe below the state that is given."]}, "run_times": {"this_property": ["r²SCAN relaxation in a fixed cell, 5 runs (4 atoms, 4,312 k-points, spin-polarised, 1 step): 16 to 20 s each on 16 vCPUs (AMD EPYC), summing to 93 s."]}}